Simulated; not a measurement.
{"formula": "BiInS2", "space_group": "R-3m", "property": "surface energy and work function", "of": {"face": "(1 0 -1 1)", "termination": "half a plane of Bi, with S at 0.35 Å beneath it as cut"}, "method": {"name": "r²SCAN+rVV10 on a slab", "program": "dft", "known_error": "In our r²SCAN tests, work functions were 0.2 eV too low on average and up to 0.7 (37 faces of 16 crystals), and five elements' mean surface energies within 21% of measurement; compounds' are untested."}, "notes": ["The surface stress is rough: in our test on one face of a metal, it went from 0.8 to 1.9 N/m with the mesh and the thickness.", "The cut leaves half of one plane on each side, and a face that ends in a whole plane can have very different values.", "The cut breaks 6.3 In–S (2.60 Å) and 3.2 Bi–S (2.76 Å) bonds per nm², for the two new faces together.", "The slab is bare and stoichiometric. A learned potential (PET-OMat) chose its cut and starting positions, from which r²SCAN+rVV10 relaxed it, with its middle held. A reconstruction may have been missed, and no other thickness was tried.", "The values leave out spin–orbit coupling."], "structure": {"cell": {"a": 3.726, "c": 25.308}, "sites": [["Bi", "3a", 0, 0, 0], ["In", "3b", 0, 0, 0.5], ["S", "6c", 0, 0, 0.109]], "relaxed_in": "r²SCAN+rVV10", "starting_structure": "a calculated one from the Alexandria database", "slab": {"atoms": 40, "thickness_A": 16.0, "surface_cell": {"a": 7.45, "b": 8.71, "gamma": 102.4}}}, "values": {"surface_energy_J_per_m2": 0.49, "work_function_eV": 5.17, "tensile_surface_stress_averaged_over_directions_N_per_m": 0.8, "outer_atoms_move_out_from_slab_middle_A": {"Bi": -0.92}}, "ground_state": {"method": "r²SCAN+rVV10", "program": "dft", "energy_above_hull_meV_per_atom": 30, "magnetic_order": "none"}, "run_times": {"this_property": ["The learned potential PET-OMat, first guess at the structure, which DFT may not use (4 atoms): 9 s on 4 vCPUs (AMD EPYC).", "The learned potential PET-OMat, screening and relaxations of candidate slabs, 3 runs (at most 112 atoms): from 51 s (1 face) to 3.2 min (12 faces) on 16 vCPUs (AMD EPYC), summing to 5.6 min.", "r²SCAN+rVV10 relaxation in a fixed cell, 5 runs (cell with vacuum): from 4 s (8 atoms, 100 k-points, 4 steps) to 49 s (40 atoms, 25 k-points, 9 steps) on 16 vCPUs, summing to 2.6 min.", "r²SCAN+rVV10 single point, 6 runs: from 10 s (16 atoms, 135 k-points, cell with vacuum) to 99 s (40 atoms, 56 k-points, cell with vacuum) on 16 vCPUs, summing to 3.8 min.", "r²SCAN+rVV10 single point, 3 runs: from 22 s (8 atoms, 225 k-points, cell with vacuum) to 61 s (4 atoms, 2,205 k-points) on 4 vCPUs (Intel Xeon), summing to 1.9 min.", "Together these used 3.3 vCPU-hours.", "These runs were for 5 cuts of its faces together."]}}